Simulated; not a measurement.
{"material": "amorphous TiO₂ on Si", "family": "amorphous insulators on silicon, germanium and other cubic channels", "design": {"channel": "Si", "host": "Ti", "guest": null, "share": 0.4, "nitrogen": 0}, "what": "band alignment of amorphous TiO₂ and Si(001), as the mean of 10 stacks", "method": "A stack is periodic, with two abrupt interfaces on Si(001), and has no native oxide, interlayer or hydrogen. No fixed charge is added. The insulator has just enough extra anions to take the electrons of the faces' cut bonds. The insulator was melted and quenched between the faces by the learned potential PET-MAD, with every mass set to 25 u, under restraints that keep the channel whole, its back bonds free of anions, the anions apart and the film unpolarised. Then r²SCAN relaxed it for up to about eight steps at one k-point, with the channel's inner planes held, and lined up the two sides by the potentials at their atoms. The insulator's edges are medians over 6 cells of the glass alone, which PET-MAD quenched and r²SCAN relaxed. They are from PBE0 with 1/ε∞ of exact exchange, in one snapshot of PET-MAD's zero-point and 300 K vibrations. The channel's edges are HSE06's at r²SCAN's lattice, with the valence edge raised as spin–orbit coupling raises r²SCAN's. The code is our DFT code, but for the channel's lattice and spin–orbit shift and the glass's ε∞, which are VASP's. VASP is version 6.6.1, in our patched build r9 for the channel, and our patched build r10 for the permittivity. Stacks and cells of the glass are tested by their structures, with limits of our own, and those that fail are left out of the means. A stack fails if no chain of bonds leads through its insulator, if it holds a molecule of N₂, or if it partly crystallised. A cell of the glass fails for either of the last two reasons, and also counts as partly crystallised if neighbouring cations' bond-order vectors q₆ overlap by over 0.5 on average. One with a bond between two anions is also run in r²SCAN on 2×2×2 k-points, and fails unless it has a gap of at least 0.5 eV there. Any that fail several tests are counted under only one. The method's own check against measurements was made without these tests. In 4 of the 6 cells of the glass that count, the conduction edge passes over a different number of empty levels in the snapshot than at rest, so its shift with the vibrations is partly a change of level. PET-MAD gives forces in two ways, as the gradient of its energy and by a quicker direct prediction, which needn't agree with it. The glass alone was quenched with the gradient. The stacks, and the glasses in the method's own check against measurements, were quenched with the direct forces. On average, the middles of the stacks' films are 103% as dense as the glass. The optical permittivity is from r²SCAN in VASP.", "check_against_measurements": {"summary": "This method failed its check, against internal photoemission from one group on 12 channels and photoemission from seven groups on silicon. Between channels, a change in the insulator's conduction edge over the channel's valence edge was 0.68 eV off (root mean square), where 0.5 was allowed and predicting no change gives 0.70. A change of insulator was 0.69 eV off for electrons, against 0.64, and 0.87 for holes, against 0.92. Without silica, both were about twice as far off as predicting no change. Against internal photoemission, the conduction edges of insulators other than silica lay 0.5 eV too low on silicon, on average, and 0.5 eV too high on germanium. Barriers for holes were 0.7 eV too high on average, and Al₂O₃'s and HfO₂'s on silicon 0.9 to 2.3 eV too high. Nine of the alloy channels weren't compared, SiGe among them. The channel's gap, which the barrier for electrons subtracts, is unchecked, as are the density, the permittivity and the bonds.", "properties": {}}, "caveats": ["The potential feels no long-range field, and it sets where the ions near the interface end up, and so the interface's dipole. Melting eight pairs again in r²SCAN moved their mean barriers by up to 0.7 eV, and the standard errors leave that out.", "A stack has a gap if r²SCAN gives it over 0.3 eV at its one k-point. The others are averaged in, and the mean is unsound if they are the majority.", "By our own rule, a cell is partly crystallised if its cations' strongest Bragg peak is over half a perfect crystal's. Glassy ones have 0.15 to 0.4 of it, and some lie between.", "The hybrid's gaps of these glasses can miss those of real films by about 2 eV either way. Silica's is 9.9 eV against a measured 8.9 (Afanas'ev and Stesmans, 2000)."], "against_photoemission": "In this design's mean, the barrier for holes is 1.37 eV above one group's measured value.", "percent_of_stacks_with_a_gap": 20.0, "channel_gap_ev": 1.117, "values": {"electron_barrier_ev": null, "hole_barrier_ev": null, "insulator_gap_ev": 4.816, "density_g_cm3": 3.211, "optical_permittivity": 4.547}, "standard_errors_of_sampling": {"electron_barrier_ev": 0.063, "hole_barrier_ev": 0.079, "insulator_gap_ev": 0.05, "density_g_cm3": 0.07, "optical_permittivity": 0.113}, "standard_deviation_between_stacks_ev": 0.182, "with_the_glass_edges_from": {"r2scan": {"electron_barrier_ev": null, "hole_barrier_ev": null}, "hse06": {"electron_barrier_ev": null, "hole_barrier_ev": null}, "dielectric_dependent_pbe0_at_rest": {"electron_barrier_ev": null, "hole_barrier_ev": null}}, "tests_of_the_structures": {"stacks": {"calculated": 10, "passed": 10}, "cells_of_the_glass": {"calculated": 6, "passed": 6}}, "definitions": "The barrier for holes is the channel's valence edge less the insulator's, and that for electrons is the insulator's conduction edge less the channel's. By our own rule, the glass's valence edge passes over one filled level for every 20 anions, which in oxides usually puts it 0.2 to 0.7 eV under the highest, and with nitrogen can put it further. Its conduction edge passes over up to as many empty levels that are spread over fewer than ten atoms.", "notes_on_the_results": {"why_null": "Most of this design's stacks have no gap, so charge can cross their interfaces and pin the line-up. The mean barriers are left null, as are those of each stack with no gap."}, "run_times": ["r²SCAN and HSE06 on the channel's crystal in our DFT code (8 atoms): 26 s on 16 vCPUs (Intel Xeon).", "melt and quench of the insulator on the channel with PET-MAD, 10 runs (218 atoms): 821 to 1,758 s each on 16 vCPUs (AMD EPYC, Intel Xeon).", "r²SCAN relaxation of the stack in our DFT code, 10 runs (218 atoms): 138 to 265 s each on 16 vCPUs (AMD EPYC).", "melt, quench and vibrations of the glass with PET-MAD, on its energy's gradient, 6 runs (105 atoms): 2,261 to 3,244 s each on 4 vCPUs (Intel Xeon).", "r²SCAN relaxation of the glass in our DFT code, 6 runs (105 atoms): 160 to 539 s each on 16 vCPUs (AMD EPYC).", "levels of the glass in our DFT code, once with HSE06 and twice with dielectric-dependent PBE0, 6 runs (105 atoms): 272 to 1,364 s each on 16 vCPUs (AMD EPYC, Intel Xeon)."]}